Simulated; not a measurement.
{"formula": "CoFeSbO6", "space_group": "P-31c", "property": "Mössbauer parameters", "of": {"nucleus": "121Sb"}, "method": {"name": "r²SCAN", "program": "dft", "known_error": "In our tests its isomer shifts missed 16 measured ones by 0.5 mm/s on average, and its quadrupole couplings missed 83 measured ones of various elements, three of them Sb's, by 10% in the median."}, "notes": ["The parameters are for atoms at rest. Velocities are for the γ ray of 37.13 keV. They are calculated without the U, on the structure and in the magnetic order that r²SCAN+U gave. The coupling is eQVzz, for the ground level's tabulated quadrupole moment Q of −543 mb (Stone, IAEA, INDC(NDS)-0833, 2021).", "The hyperfine field rests on the calculated magnetic order, leaves out its orbital and dipolar parts, and isn't given as a value. At Sb in Pd₂MnSb it was 15% too large (Phys. Rev. C 13, OSTI 7362589).", "The isomer shift is against InSb, from the density at the nucleus by a straight line that is fitted to the measured shifts of 16 sites. In our tests that line put InSb itself at +0.47 mm/s, and not at zero. How well it ranks similar crystals hasn't been tested.", "Spin–orbit coupling is left out, which can move the gradients at and beside Sb. In our tests it moved some heavy elements' by next to nothing, and Bi's in Bi₂Se₃ by over half.", "The gradients are those of the magnetic state, whose order, uneven filling of the orbitals or slight distortion can give a site a gradient or an asymmetry that the structure's symmetry forbids.", "The remaining notes are on the crystal's structure and ground state.", "In our tests on oxides, the gap in r²SCAN with a U missed measured ones by 0.5 eV on average, and was about as often too wide as too narrow.", "r²SCAN+U can choose the wrong magnetic order, or give one to a crystal that really has none."], "caution": "Some of these results are doubtful; see the notes after them.", "structure": {"cell": {"a": 4.953, "c": 8.68}, "sites": [["Co", "2c", "1/3", "2/3", 0.25], ["Fe", "2b", 0, 0, 0], ["Sb", "2d", "2/3", "1/3", 0.25], ["O", "12i", 0.0165, 0.3528, 0.1306]], "relaxed_in": "r²SCAN+U (U = 2.3 eV on Co and 2.5 eV on Fe)", "starting_structure": "a calculated one from the Alexandria database"}, "values": {"sites": {"Sb": {"isomer_shift_mm_per_s": 7.49, "quadrupole_coupling_mm_per_s": -2.62, "Vzz_1e21_V_per_m2": 5.97, "asymmetry": 0, "Vzz_axis": "along c", "contact_hyperfine_field_T": null}}}, "ground_state": {"method": "r²SCAN+U", "program": "dft", "energy_above_hull_meV_per_atom": 117, "magnetic_order": "ferromagnetic"}, "notes_on_the_results": {"notes": ["At Sb the calculation gives a contact hyperfine field of +4.9 T, counted as positive along the crystal's net spin moment.", "By Löwdin's projections, Sb's valence shell holds 1.00 s and 1.76 p electrons, of which the p orbital along the axis of Vzz holds 0.57 electrons, and the two across it 0.59 each on average. These counts move charge from anions to cations, so they compare only between sites with like neighbours, and to about 0.03 electron. In our tests an imbalance of under 0.2 electron followed the gradient poorly. In a few test crystals an s electron was worth about −19 mm/s of shift, and a p electron +1.", "By the DFT code in r²SCAN the crystal is a metal, with moments of up to 3.94 μB, so these values are of another state than the DFT code's in r²SCAN+U.", "The remaining notes are on the crystal's structure and ground state.", "The electrons with a U may settle in several states, and this is the lowest that a search found in this cell."]}, "run_times": {"this_property": ["r²SCAN single point (18 atoms, 75 k-points, spin-polarised): 14 s on 4 vCPUs (AMD EPYC).", "r²SCAN single point, 2 runs (18 atoms, 600 k-points, spin-polarised): 36 to 40 s each on 16 vCPUs (AMD EPYC).", "r²SCAN single point with electric field gradients, 2 runs (18 atoms, spin-polarised): 36 s (600 k-points) and 65 s (1,296 k-points) on 16 vCPUs (AMD EPYC).", "Together these used 48 vCPU-minutes."]}}